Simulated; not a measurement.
{"material": "amorphous SiO₂/largely crystalline HfO₂ with an oxide layer of 50% B and 50% Ba, at 10.9×10¹⁴ cations/cm²", "family": "thinner and thicker dipole layers between amorphous silica and largely crystalline hafnia", "design": {"dopant": "B", "codopant": "Ba", "share": 50, "cations": 12}, "added_cations_1e14_per_cm2": {"B": 5.44, "Ba": 5.44}, "method": "Learned potentials made this structure. NEP89 quenched the two films, and PET-MAD relaxed them, and then, with every mass set to 25 u, melted the middle of the stack at 5000 K, held it at 3200 K for 4.5 ps, cooled it to 1400 K in 9 ps and then to 100 K, and relaxed it. r²SCAN at 500 eV (PAW, Γ point, dipole correction) then relaxed it for up to 12 steps, towards 0.12 eV/Å. Atoms tagged 0 stayed where the potentials put them, and those tagged 2 moved as one body. The undoped stacks' and crystalline oxides' values were calculated beforehand in the DFT code, with the same PAW files. A threshold shift is the vacuum step of a blank, which is the same stack with a layer of HfO₂, less this stack's. The blank's layer has as many cations as this one. What HSE06 adds to the blank is taken from a blank with eight. No cell was tested for whether bonds still join the silica to the hafnia.", "check_against_measurements": "At this dose the method failed its check. With La, Al and Y, mean shifts from the blank were 0.37 V off, where predicting no shift gives 0.29, though the three came out in the measured order. From the stack with no layer, which wasn't the check's zero, they were 0.20 V off. The measured values were interpolated or scaled from other doses, and the other elements and quantities are unchecked at this one. No measured shift was compared for B. No measured shift was compared for Ba.", "limits": "There is no silicon channel, gate metal or fixed charge, and the layer was put at the interface by hand. The potentials have no explicit long-range electrostatics. PET-MAD's energies favour large dipoles more than r²SCAN's do, so it probably exaggerates differences between layers. The slab's free faces can set its gap. The melt's height is fixed by an assumed volume for each oxide, which the added thickness mostly repeats.", "note": "This is one small glass. Its step scatters from glass to glass by 0.6 to 1.2 V, depending on the layer, so only the mean of many is a prediction. A state's shares are as the DFT code divides it among the atoms, and another division would give other shares.", "zero_of_the_shifts": "The blank only adds HfO₂ to HfO₂, which should shift nothing, yet its vacuum step lies 0.41 ± 0.05 V from that of the stack with no layer, for an unknown cause. So the zero of these shifts is unsure by about that much, and those from the blank were mostly more negative than the measured ones.", "threshold_shift_of_all_cells_V": {"mean": -1.171, "standard_error": 0.091, "cells": 126, "mean_from_the_stack_with_no_layer": -0.758}, "r2SCAN": {"vacuum_step_hafnia_less_silica_eV": -0.08, "slab_gap_eV": 4.145, "highest_filled_state_shares": {"O": 0.95, "Si": 0.0, "Hf": 0.02, "Ba": 0.02, "B": 0.02}, "lowest_empty_state_shares": {"O": 0.72, "Si": 0.22, "Hf": 0.02, "Ba": 0.03, "B": 0.0}, "threshold_shift_V": -1.752, "largest_force_left_eV_per_angstrom": 0.089, "dopants": {"B": {"effective_coordination_number": 2.94, "oxygen_bond_angstrom": 1.373, "share_of_its_oxygens_on_Si": 0.0, "share_of_its_oxygens_on_Hf": 0.65}, "Ba": {"effective_coordination_number": 5.88, "oxygen_bond_angstrom": 2.73, "share_of_its_oxygens_on_Si": 0.28, "share_of_its_oxygens_on_Hf": 0.55}}, "Si_O_Si_bridges": 46, "oxygens_on_one_Si": 4, "O_O_bonds": 0}, "structure_from_the_learned_potentials": {"cell_angstrom": [10.5, 10.5, 31.0], "elements": "O Si O Si O O O Si Si Si Si O O O O O O O Si O O O O O O O O Si Si O O O Si Si Si Si O O O O O Si O Si Si O O Si O O O Si Si Si O O Si O O O O O O O O O O Si Si O O Si O O O Hf Hf O O O O Hf Hf O O Hf O O O Hf Hf O Hf O O O O O O Hf Hf Hf O Hf Hf O O O O O O O O O Hf Hf Hf O O O O Hf Hf O O O Hf O O Hf O Hf Hf O Hf O O O O Hf O O O O O O O O O O Ba Ba B Ba B B O Ba O Ba O O O O B B O O Ba O B", "tags": "000111001000100001110011001000101100001100001110000111111100111110111110122111221122221221111121112222111211111111122221222222111121212122122222111111111111111111111111111", "positions_angstrom": [[5.39, 8.342, 6.062], [2.246, 3.444, 6.145], [2.34, 6.485, 8.13], [2.436, 8.917, 11.666], [9.125, 5.159, 10.974], [6.936, 1.832, 12.783], [1.194, 2.421, 5.428], [0.856, 8.887, 6.644], [7.826, 4.41, 10.299], [4.861, 2.137, 6.76], [2.404, 6.354, 6.5], [0.125, 1.775, 7.753], [9.624, 9.622, 10.652], [1.341, 10.381, 6.206], [5.27, 7.155, 8.377], [6.27, 3.005, 6.772], [5.158, 4.375, 8.62], [3.276, 3.732, 10.12], [1.801, 1.306, 11.395], [5.867, 9.329, 13.268], [3.773, 2.955, 5.853], [7.704, 4.504, 8.656], [1.54, 1.071, 17.57], [4.022, 4.76, 12.361], [3.962, 6.274, 6.132], [1.108, 8.76, 8.241], [2.496, 8.079, 10.299], [6.443, 4.4, 7.625], [5.823, 9.786, 6.675], [7.312, 9.922, 6.086], [7.308, 0.352, 10.519], [1.628, 7.661, 5.905], [5.628, 5.17, 12.437], [6.56, 2.727, 14.131], [0.986, 2.712, 8.733], [5.941, 8.342, 9.233], [6.418, 5.698, 6.633], [5.719, 9.681, 8.304], [2.797, 0.026, 11.495], [0.971, 8.887, 12.334], [4.353, 1.982, 8.311], [0.433, 1.247, 6.249], [5.031, 0.62, 6.202], [8.786, 10.09, 6.639], [10.176, 9.913, 12.172], [5.28, 8.393, 10.712], [3.56, 8.326, 12.66], [1.553, 7.498, 9.143], [9.752, 8.802, 6.376], [9.444, 0.815, 5.787], [1.853, 4.984, 5.81], [2.793, 4.039, 11.615], [0.155, 5.142, 10.423], [5.214, 8.238, 12.348], [1.577, 1.734, 9.872], [5.684, 6.733, 12.782], [6.924, 1.781, 11.16], [5.486, 2.359, 10.601], [0.121, 3.906, 9.38], [8.699, 10.322, 8.254], [7.55, 8.363, 9.526], [6.487, 4.969, 11.053], [6.303, 4.277, 13.603], [0.382, 6.605, 9.804], [2.41, 2.573, 12.268], [2.088, 3.343, 7.744], [1.34, 4.834, 11.556], [8.309, 9.808, 9.738], [4.597, 3.096, 9.442], [8.044, 2.846, 10.658], [7.825, 2.765, 15.181], [5.295, 6.881, 6.775], [10.078, 1.248, 16.33], [7.74, 0.536, 25.568], [7.412, 9.286, 23.755], [7.273, 4.226, 20.205], [8.626, 3.012, 17.096], [3.686, 0.511, 21.081], [10.18, 0.541, 25.517], [4.883, 9.292, 23.558], [3.633, 7.82, 21.022], [2.088, 4.103, 20.035], [1.049, 4.036, 24.044], [2.489, 4.035, 25.57], [4.93, 7.541, 25.517], [8.885, 5.786, 25.144], [3.584, 2.673, 19.518], [7.74, 4.036, 25.572], [2.162, 2.286, 23.756], [10.16, 2.089, 21.414], [10.481, 9.312, 21.275], [6.348, 2.356, 20.002], [7.223, 0.508, 19.501], [1.053, 9.931, 19.607], [2.49, 0.535, 25.57], [5.65, 5.618, 19.773], [0.886, 0.484, 22.0], [6.094, 0.606, 21.92], [7.412, 2.288, 23.756], [3.634, 5.786, 25.145], [3.635, 9.285, 25.143], [6.299, 4.038, 24.045], [8.963, 7.648, 16.388], [9.947, 5.719, 21.49], [10.137, 0.099, 18.163], [2.162, 9.286, 23.755], [0.813, 4.088, 21.839], [5.969, 7.496, 21.988], [8.859, 1.776, 18.64], [5.108, 9.413, 16.547], [8.91, 3.615, 21.17], [6.078, 4.075, 21.916], [1.022, 2.28, 19.984], [0.603, 5.765, 19.804], [4.831, 2.359, 21.371], [1.048, 0.536, 24.044], [8.886, 2.287, 25.145], [10.18, 4.042, 25.514], [10.134, 2.293, 23.56], [6.078, 0.75, 17.787], [7.74, 7.536, 25.569], [1.05, 7.536, 24.042], [8.885, 9.286, 25.144], [2.489, 7.535, 25.568], [10.134, 9.295, 23.558], [10.133, 5.795, 23.558], [4.976, 9.289, 21.435], [0.541, 7.483, 21.984], [10.21, 4.037, 16.698], [4.518, 6.055, 21.485], [2.162, 5.785, 23.755], [2.58, 0.904, 19.446], [6.299, 7.536, 24.044], [9.073, 0.309, 20.816], [6.299, 0.536, 24.043], [7.6, 4.272, 18.181], [7.412, 5.785, 23.758], [10.181, 7.541, 25.514], [6.161, 9.344, 19.841], [3.635, 2.285, 25.146], [4.884, 2.292, 23.561], [4.93, 4.04, 25.516], [4.93, 0.538, 25.516], [4.883, 5.795, 23.56], [3.535, 4.161, 21.545], [3.884, 10.402, 18.293], [0.396, 0.941, 12.102], [0.306, 6.871, 17.734], [1.767, 4.416, 15.604], [5.258, 2.134, 14.821], [3.988, 3.537, 16.643], [2.875, 7.958, 17.978], [5.073, 10.342, 17.538], [0.095, 3.056, 14.068], [0.101, 6.855, 19.088], [4.606, 5.715, 18.838], [3.38, 5.716, 19.488], [7.349, 7.361, 18.46], [8.205, 5.989, 20.656], [3.852, 0.039, 14.479], [8.356, 9.795, 18.236], [1.769, 4.144, 17.967], [0.332, 9.087, 16.949], [9.164, 9.9, 13.334], [1.007, 1.275, 16.31], [10.132, 7.896, 16.939], [9.919, 7.844, 19.736], [4.774, 5.989, 17.557], [7.69, 9.669, 15.235], [1.738, 1.466, 15.214], [1.105, 4.264, 16.772]]}, "structure_after_r2SCAN": {"cell_angstrom": [10.5, 10.5, 31.0], "elements": "O Si O Si O O O Si Si Si Si O O O O O O O Si O O O O O O O O Si Si O O O Si Si Si Si O O O O O Si O Si Si O O Si O O O Si Si Si O O Si O O O O O O O O O O Si Si O O Si O O O Hf Hf O O O O Hf Hf O O Hf O O O Hf Hf O Hf O O O O O O Hf Hf Hf O Hf Hf O O O O O O O O O Hf Hf Hf O O O O Hf Hf O O O Hf O O Hf O Hf Hf O Hf O O O O Hf O O O O O O O O O O Ba Ba B Ba B B O Ba O Ba O O O O B B O O Ba O B", "tags": "000111001000100001110011001000101100001100001110000111111100111110111110122111221122221221111121112222111211111111122221222222111121212122122222111111111111111111111111111", "positions_angstrom": [[5.39, 8.342, 6.062], [2.246, 3.444, 6.145], [2.34, 6.485, 8.13], [2.382, 8.908, 11.669], [9.104, 5.167, 10.954], [6.815, 1.763, 12.746], [1.194, 2.421, 5.428], [0.856, 8.887, 6.644], [7.797, 4.422, 10.302], [4.861, 2.137, 6.76], [2.404, 6.354, 6.5], [0.125, 1.775, 7.753], [9.604, 9.606, 10.643], [1.341, 10.381, 6.206], [5.27, 7.155, 8.377], [6.27, 3.005, 6.772], [5.158, 4.375, 8.62], [3.237, 3.738, 10.099], [1.773, 1.304, 11.384], [5.754, 9.383, 13.205], [3.773, 2.955, 5.853], [7.704, 4.504, 8.656], [1.203, 0.759, 17.407], [3.985, 4.794, 12.309], [3.962, 6.274, 6.132], [1.108, 8.76, 8.241], [2.477, 8.086, 10.297], [6.443, 4.4, 7.625], [5.823, 9.786, 6.675], [7.312, 9.922, 6.086], [7.285, 0.363, 10.47], [1.628, 7.661, 5.905], [5.589, 5.194, 12.39], [6.322, 2.684, 14.032], [0.986, 2.712, 8.733], [5.941, 8.342, 9.233], [6.418, 5.698, 6.633], [5.719, 9.681, 8.304], [2.757, 0.013, 11.497], [0.921, 8.882, 12.34], [4.353, 1.982, 8.311], [0.433, 1.247, 6.249], [5.031, 0.62, 6.202], [8.786, 10.09, 6.639], [10.132, 9.914, 12.169], [5.248, 8.388, 10.69], [3.497, 8.279, 12.64], [1.553, 7.498, 9.143], [9.752, 8.802, 6.376], [9.444, 0.815, 5.787], [1.853, 4.984, 5.81], [2.755, 4.045, 11.601], [0.134, 5.152, 10.414], [5.149, 8.24, 12.324], [1.581, 1.717, 9.852], [5.65, 6.75, 12.763], [6.871, 1.77, 11.137], [5.449, 2.376, 10.584], [0.121, 3.906, 9.38], [8.699, 10.322, 8.254], [7.545, 8.358, 9.517], [6.45, 5.017, 11.002], [6.27, 4.25, 13.501], [0.364, 6.608, 9.774], [2.368, 2.577, 12.242], [2.088, 3.343, 7.744], [1.315, 4.852, 11.536], [8.296, 9.806, 9.733], [4.564, 3.109, 9.435], [7.997, 2.862, 10.697], [7.515, 2.6, 15.137], [5.295, 6.881, 6.775], [9.761, 1.157, 16.205], [7.231, 0.308, 25.341], [6.903, 9.058, 23.528], [6.786, 4.045, 20.022], [8.309, 2.914, 16.991], [3.199, 0.295, 20.983], [9.672, 0.313, 25.29], [4.374, 9.064, 23.332], [3.14, 7.62, 20.808], [1.606, 3.874, 19.841], [0.54, 3.808, 23.817], [1.98, 3.806, 25.343], [4.421, 7.312, 25.29], [8.376, 5.558, 24.917], [3.095, 2.403, 19.358], [7.231, 3.808, 25.345], [1.653, 2.058, 23.529], [9.659, 1.864, 21.186], [9.962, 9.064, 21.064], [5.865, 2.168, 19.769], [6.737, 0.308, 19.33], [0.554, 9.679, 19.411], [1.981, 0.307, 25.343], [5.149, 5.4, 19.566], [0.372, 0.257, 21.762], [5.642, 0.392, 21.664], [6.903, 2.059, 23.53], [3.125, 5.557, 24.918], [3.126, 9.056, 24.917], [5.79, 3.809, 23.818], [8.464, 7.409, 16.16], [9.451, 5.478, 21.27], [9.685, -0.082, 17.987], [1.653, 9.058, 23.528], [0.32, 3.853, 21.611], [5.474, 7.273, 21.759], [8.419, 1.603, 18.475], [4.575, 9.15, 16.426], [8.421, 3.413, 20.962], [5.584, 3.857, 21.7], [0.524, 2.05, 19.756], [0.082, 5.53, 19.559], [4.353, 2.141, 21.156], [0.539, 0.308, 23.817], [8.377, 2.058, 24.918], [9.672, 3.813, 25.287], [9.626, 2.065, 23.333], [5.528, 0.517, 17.618], [7.231, 7.308, 25.342], [0.54, 7.308, 23.815], [8.376, 9.058, 24.917], [1.98, 7.306, 25.341], [9.624, 9.067, 23.331], [9.624, 5.567, 23.332], [4.497, 9.06, 21.211], [0.046, 7.244, 21.749], [9.859, 3.964, 16.503], [4.01, 5.855, 21.276], [1.653, 5.556, 23.528], [2.094, 0.617, 19.348], [5.79, 7.308, 23.817], [8.572, 0.076, 20.584], [5.79, 0.307, 23.816], [7.19, 4.136, 18.0], [6.903, 5.557, 23.531], [9.672, 7.313, 25.288], [5.733, 9.115, 19.64], [3.126, 2.057, 24.919], [4.375, 2.064, 23.334], [4.421, 3.812, 25.29], [4.421, 0.309, 25.289], [4.374, 5.566, 23.333], [3.042, 3.955, 21.332], [3.436, 10.048, 18.291], [0.355, 0.933, 12.051], [-0.166, 6.69, 17.504], [1.446, 4.327, 15.444], [4.925, 2.189, 14.588], [3.628, 3.262, 16.617], [2.382, 7.732, 17.6], [4.567, 10.051, 17.45], [-0.211, 2.972, 13.972], [-0.396, 6.641, 18.858], [4.101, 5.536, 18.646], [2.875, 5.526, 19.28], [6.839, 7.154, 18.216], [7.708, 5.8, 20.461], [3.647, 0.015, 14.41], [7.886, 9.643, 18.001], [1.38, 3.897, 17.78], [-0.231, 8.912, 16.708], [9.102, 9.929, 13.314], [0.686, 1.094, 16.177], [9.624, 7.691, 16.719], [9.413, 7.631, 19.491], [4.288, 5.796, 17.361], [7.488, 9.633, 15.154], [1.433, 1.345, 15.098], [0.756, 4.138, 16.589]]}, "run_times": ["melt and quench of 2 cells with the learned potential PET-MAD, 64 runs (171 atoms): 2,115 to 7,243 s each on 4 vCPUs (AMD EPYC, Intel Xeon).", "r²SCAN relaxation, 126 runs (171 atoms): 145 to 894 s each on 16 vCPUs (AMD EPYC, Intel Xeon).", "HSE06 single point, 4 runs (171 atoms): 556 to 896 s each on 16 vCPUs (AMD EPYC, Intel Xeon)."]}